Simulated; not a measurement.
{"material": "Al0.67Sc0.33N with Y on 16.7% of the cation sites, stress-free", "series": ["Wurtzites with 8 Y on cation sites, in a cell of 48 formula units, stress-free: the host changes", "Al0.67Sc0.33N with 8 X on cation sites, in a cell of 48 formula units, stress-free: the element X changes", "Al0.67Sc0.33N with n Y on cation sites, in a cell of 48 formula units, stress-free: the number n changes"], "method": "Plane-wave PAW DFT in our DFT code, with static nuclei, in a neutral periodic cell of 48 formula units, Al24Sc16Y8N48. Structures were searched with the learned potential PET-MAD, which also proposed the steps, and relaxed on r²SCAN+rVV10's forces at the k-point (¼, ¼, ¼). Values in r²SCAN, PBEsol and LDA are each relaxed again in that functional, on its own lattice, and HSE06's are single points on the r²SCAN+rVV10 structures. Energies, gaps and charges are taken on four k-points that include Γ, after a search for lower electronic states, which also tries spin in the main method, and in the others if the gap is narrow. A gap is between the last filled and the first empty level there, a defect's included. The smooth cutoff is centred at 570 eV, or 510 eV in HSE06. The cell's size and c/a are free, and it keeps its hexagonal or cubic shape. The cations are in one fixed quasi-random arrangement. Coordinations are Hoppe's effective ones, with their weighted bond lengths. The layered structure is the wurtzite's own cell, relaxed with each column's mean buckling held at zero, so it needn't be a minimum. Rock salt and zinc blende have a quasi-random arrangement of their own. Two cells' levels are lined up by the mean electrostatic potential at their N atoms. There is no vibrational, surface or interface energy.", "known_errors": ["The checks against measurements give mean differences, for r²SCAN+rVV10 unless another method is named. Our marks were set beforehand. A value's is in brackets, and changes between compositions or stresses have to be within 50% of their size, with 80% going the right way.", "The lattice constant a, against AlScN and GaScN films: 0.8% off on 13 values (mark 1%); the changes are 31% off; 9 of 9 go the right way. This met our marks.", "The ratio c/a, against AlScN, AlBN, GaScN and ZnMgO films: 0.9% off on 20 values (mark 1.5%); the changes are 33% off; 12 of 12 go the right way. This met our marks.", "The HSE06 gap, against AlScN, AlBN, AlYN and ZnMgO films: 12% off on 13 values (mark 10%); the changes are 39% off; 7 of 8 go the right way. This missed our marks.", "The dopant's share past which rock salt is lower than wurtzite, against where it first appears in films: 33% off on 4 values (mark 25%). This missed our marks. It's 49% against 35 to 40% in AlScN, 37% against 58% in ZnMgO, and 19% against 30% in AlCrN.", "Other dopants weren't checked, nor the effects of vacancies or strain.", "VASP's r²SCAN+rVV10 differs by 1% on 7 energies (of 339 meV per formula unit on average).", "In undoped crystals, on 33 energies (of 350 meV per formula unit on average), the differences from the RPA are 3% for r²SCAN+rVV10, 5% for r²SCAN, 9% for PBEsol, 6% for LDA and 4% for HSE06.", "A doped cell's stress-free phases are searched twice, the second time harder. So a lower form may remain.", "Another quasi-random arrangement of the dopants changed 36 energies between phases by 5% on average, and 27 meV per formula unit at most."], "energy_over_the_wurtzite_phase_meV_per_formula_unit": {"layered hexagonal (held flat)": {"r²SCAN+rVV10": 89.3, "r²SCAN": 97.7, "PBEsol": 58.1, "LDA": 54.0, "HSE06": 85.5, "methods_agree_on_the_sign": "yes"}, "rock salt": {"r²SCAN+rVV10": 95.3, "r²SCAN": 139.3, "PBEsol": 32.0, "LDA": 13.4, "HSE06": 112.3, "methods_agree_on_the_sign": "yes"}, "zinc blende": {"r²SCAN+rVV10": 157.0, "r²SCAN": 153.8, "PBEsol": 149.8, "LDA": 157.1, "HSE06": 159.3, "methods_agree_on_the_sign": "yes"}}, "lowest_of_these": {"r²SCAN+rVV10": "wurtzite", "r²SCAN": "wurtzite", "PBEsol": "wurtzite", "LDA": "wurtzite", "HSE06": "wurtzite"}, "changes": {"from": "AlN with Sc on 33.3% of the cation sites, stress-free", "the layered hexagonal (held flat) phase's energy over the wurtzite phase's, in meV per formula unit": {"r²SCAN+rVV10": 13.7, "r²SCAN": 11.4, "PBEsol": 17.4, "LDA": 23.0, "HSE06": 11.4, "methods_agree_on_the_sign": "yes"}, "the rock salt phase's energy over the wurtzite phase's, in meV per formula unit": {"r²SCAN+rVV10": -6.6, "r²SCAN": -8.1, "PBEsol": 5.6, "LDA": 10.1, "HSE06": 3.3, "methods_agree_on_the_sign": "no"}, "the zinc blende phase's energy over the wurtzite phase's, in meV per formula unit": {"r²SCAN+rVV10": 53.4, "r²SCAN": 51.7, "PBEsol": 50.9, "LDA": 53.9, "HSE06": 52.4, "methods_agree_on_the_sign": "yes"}, "the wurtzite phase's gap, in eV": {"r²SCAN+rVV10": -0.58, "r²SCAN": -0.58, "PBEsol": -0.54, "LDA": -0.6, "HSE06": -0.61, "methods_agree_on_the_sign": "yes"}, "the wurtzite phase's last filled and first empty levels, in eV": {"HSE06": [0.21, -0.4]}}, "phases": {"wurtzite": {"search": "PET-MAD relaxed 51 starts, of which 51 kept this phase, and r²SCAN+rVV10 refined 2.", "r²SCAN+rVV10": {"a_A": 3.404, "c_A": 5.006, "c_over_a": 1.471, "mean_u": 0.4089, "least_and_most_buckling_of_a_column_A": [0.22, 0.64], "volume_per_cation_site_A3": 25.12, "by_element": {"Al": {"coordination": 3.9, "bond_A": 1.92, "bader_charge_e": 2.48}, "Sc": {"coordination": 4.0, "bond_A": 2.102, "bader_charge_e": 1.88}, "Y": {"coordination": 4.1, "bond_A": 2.233, "bader_charge_e": 1.97}, "N": {"coordination": 3.6, "bond_A": 1.994, "bader_charge_e": -2.2}}}, "r²SCAN": {"a_A": 3.404, "c_A": 5.038}, "PBEsol": {"a_A": 3.413, "c_A": 4.954}, "LDA": {"a_A": 3.392, "c_A": 4.885}, "gap_eV": {"r²SCAN+rVV10": 3.12, "r²SCAN": 3.17, "PBEsol": 2.65, "LDA": 2.54, "HSE06": 3.97}}, "layered hexagonal (held flat)": {"r²SCAN+rVV10": {"a_A": 3.537, "c_A": 4.481, "c_over_a": 1.267, "mean_u": 0.5, "least_and_most_buckling_of_a_column_A": [0.0, 0.0], "volume_per_cation_site_A3": 24.28, "by_element": {"Al": {"coordination": 4.1, "bond_A": 1.982, "bader_charge_e": 2.49}, "Sc": {"coordination": 4.8, "bond_A": 2.137, "bader_charge_e": 1.88}, "Y": {"coordination": 4.8, "bond_A": 2.253, "bader_charge_e": 1.96}, "N": {"coordination": 4.2, "bond_A": 2.061, "bader_charge_e": -2.2}}}, "r²SCAN": {"a_A": 3.542, "c_A": 4.49}, "PBEsol": {"a_A": 3.539, "c_A": 4.457}, "LDA": {"a_A": 3.511, "c_A": 4.417}, "gap_eV": {"r²SCAN+rVV10": 1.39, "r²SCAN": 1.42, "PBEsol": 0.99, "LDA": 0.92, "HSE06": 2.13}, "last_filled_and_first_empty_levels'_shifts_from_the_wurtzite_phase_eV": {"HSE06": [1.16, -0.68]}}, "rock salt": {"search": "PET-MAD relaxed 51 starts, of which 51 kept this phase, and r²SCAN+rVV10 refined 2.", "r²SCAN+rVV10": {"a_A": 4.383, "volume_per_cation_site_A3": 21.05, "by_element": {"Al": {"coordination": 5.4, "bond_A": 2.088, "bader_charge_e": 2.5}, "Sc": {"coordination": 5.8, "bond_A": 2.205, "bader_charge_e": 1.89}, "Y": {"coordination": 5.8, "bond_A": 2.3, "bader_charge_e": 1.96}, "N": {"coordination": 5.4, "bond_A": 2.152, "bader_charge_e": -2.21}}}, "r²SCAN": {"a_A": 4.392}, "PBEsol": {"a_A": 4.372}, "LDA": {"a_A": 4.337}, "gap_eV": {"r²SCAN+rVV10": 1.14, "r²SCAN": 1.18, "PBEsol": 0.68, "LDA": 0.61, "HSE06": 1.82}, "last_filled_and_first_empty_levels'_shifts_from_the_wurtzite_phase_eV": {"HSE06": [0.98, -1.16]}}, "zinc blende": {"search": "PET-MAD relaxed 51 starts, of which 51 kept this phase, and r²SCAN+rVV10 refined 2.", "r²SCAN+rVV10": {"a_A": 4.674, "volume_per_cation_site_A3": 25.53, "by_element": {"Al": {"coordination": 4.0, "bond_A": 1.928, "bader_charge_e": 2.47}, "Sc": {"coordination": 4.0, "bond_A": 2.086, "bader_charge_e": 1.86}, "Y": {"coordination": 4.0, "bond_A": 2.221, "bader_charge_e": 1.94}, "N": {"coordination": 3.7, "bond_A": 2.001, "bader_charge_e": -2.18}}}, "r²SCAN": {"a_A": 4.682}, "PBEsol": {"a_A": 4.67}, "LDA": {"a_A": 4.631}, "gap_eV": {"r²SCAN+rVV10": 2.76, "r²SCAN": 2.79, "PBEsol": 2.36, "LDA": 2.34, "HSE06": 3.53}, "last_filled_and_first_empty_levels'_shifts_from_the_wurtzite_phase_eV": {"HSE06": [-0.06, -0.5]}}}, "r²SCAN+rVV10_structure_of_the_wurtzite_phase": {"cell_A": [[10.212, 0.0, 0.0], [0.0, 11.792, 0.0], [0.0, 0.0, 10.012]], "fractional_positions": {"Al": "0.0011 0.0094 0.0064; 0.1653 0.2387 0.0151; 0.9900 0.1540 0.2502; 0.9940 0.0063 0.5038; 0.9972 0.1536 0.7569; 0.1600 0.9298 0.2558; 0.0052 0.5065 0.5107; 0.0013 0.6787 0.7671; 0.1583 0.9247 0.7553; 0.3459 0.1629 0.2585; 0.5069 0.4052 0.2675; 0.5153 0.2487 0.5015; 0.3412 0.4950 0.0210; 0.4962 0.7544 0.0091; 0.5023 0.9206 0.2537; 0.4928 0.7518 0.5012; 0.4912 0.9163 0.7586; 0.8402 0.2385 0.0048; 0.6675 0.1691 0.2476; 0.8317 0.2392 0.5017; 0.6731 0.1572 0.7601; 0.8331 0.9307 0.2517; 0.6653 0.4945 0.5037; 0.8425 0.9271 0.7639", "Sc": "0.1691 0.4089 0.2330; 0.0007 0.4914 0.9951; 0.1698 0.7628 0.9860; 0.1643 0.7596 0.5081; 0.3255 0.9999 0.0064; 0.4947 0.2492 0.9951; 0.3357 0.9927 0.4863; 0.3309 0.1577 0.7409; 0.4973 0.4081 0.7278; 0.3361 0.6793 0.2369; 0.3369 0.5076 0.4764; 0.3341 0.6708 0.7529; 0.6641 0.0017 0.9906; 0.8329 0.4005 0.2602; 0.8303 0.7665 0.9966; 0.6559 0.6683 0.2474", "Y": "0.1610 0.2419 0.4785; 0.1765 0.4140 0.7553; 0.0025 0.6717 0.2345; 0.6654 0.0121 0.5002; 0.8415 0.3990 0.7294; 0.6624 0.4918 0.9959; 0.8338 0.7557 0.4969; 0.6613 0.6761 0.7437", "N": "0.9988 0.0010 0.1947; 0.1668 0.2261 0.2138; 0.9739 0.1561 0.4368; 0.1551 0.4276 0.4520; 0.9995 0.9998 0.6963; 0.1489 0.2328 0.7007; 0.0029 0.1664 0.9513; 0.1823 0.4048 0.9918; 0.9938 0.4875 0.1973; 0.1756 0.7795 0.1941; 0.0098 0.6576 0.4562; 0.1480 0.9314 0.4448; 0.0065 0.5255 0.7091; 0.1572 0.7625 0.7270; 0.9983 0.6691 0.9646; 0.1505 0.9344 0.9429; 0.3355 0.0035 0.2213; 0.5007 0.2487 0.2049; 0.3639 0.1664 0.4506; 0.5127 0.4063 0.4608; 0.3282 0.9864 0.7031; 0.5187 0.2306 0.6944; 0.3201 0.1679 0.9512; 0.4751 0.4146 0.9375; 0.3541 0.4935 0.2168; 0.4999 0.7697 0.1950; 0.3357 0.6829 0.4487; 0.5019 0.9009 0.4397; 0.3417 0.5096 0.6817; 0.4858 0.7700 0.6889; 0.3439 0.6565 0.9724; 0.4881 0.9053 0.9468; 0.6620 0.0071 0.2117; 0.8344 0.2291 0.1922; 0.6719 0.1925 0.4330; 0.8410 0.4133 0.4788; 0.6638 0.9931 0.7321; 0.8333 0.2101 0.6884; 0.6772 0.1735 0.9472; 0.8427 0.3920 0.9545; 0.6596 0.4867 0.2197; 0.8190 0.7720 0.2136; 0.6446 0.6550 0.4663; 0.8474 0.9322 0.4390; 0.6637 0.4944 0.6993; 0.8517 0.7689 0.7284; 0.6548 0.6800 0.9707; 0.8471 0.9371 0.9516"}}, "run_times": ["one phase's search with PET-MAD, and its r²SCAN+rVV10 relaxations in our DFT code, 6 runs (96 atoms): 116 to 373 s each on 8 vCPUs (AMD EPYC, Intel Xeon).", "one route's r²SCAN+rVV10 relaxations and elastic bands in our DFT code, with starts and steps from PET-MAD (96 atoms): 1,002 s on 8 vCPUs (Intel Xeon).", "r²SCAN+rVV10 single points in our DFT code, with a search for lower electronic states and Bader charges (96 atoms): 4,049 s on 8 vCPUs (Intel Xeon).", "the phases, bands and saddle relaxed again in r²SCAN, in our DFT code, with steps from PET-MAD (96 atoms): 772 s on 8 vCPUs (Intel Xeon).", "r²SCAN single points in our DFT code, with a search for lower electronic states (96 atoms): 597 s on 8 vCPUs (Intel Xeon).", "the phases, bands and saddle relaxed again in PBEsol, in our DFT code, with steps from PET-MAD (96 atoms): 534 s on 8 vCPUs (Intel Xeon).", "PBEsol single points in our DFT code, with a search for lower electronic states (96 atoms): 234 s on 8 vCPUs (Intel Xeon).", "the phases, bands and saddle relaxed again in LDA, in our DFT code, with steps from PET-MAD (96 atoms): 562 s on 8 vCPUs (Intel Xeon).", "LDA single points in our DFT code, with a search for lower electronic states (96 atoms): 418 s on 8 vCPUs (Intel Xeon).", "HSE06 single points in our DFT code, with a search for lower electronic states (96 atoms): 2,684 s on 16 vCPUs (AMD EPYC)."]}